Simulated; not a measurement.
{"formula": "Mn3FePd12", "space_group": "P4/mmm", "property": "electric field gradients and quadrupole couplings", "method": {"name": "r²SCAN", "program": "our DFT code", "known_error": "In our tests on 74 crystals, none a known magnet or with a U, 83 quadrupole couplings lay typically 10% from the measured ones, but small ones can be far off, and in four salts with nearly degenerate d orbitals Fe's Mössbauer splittings were mostly 1.6 to 3 times too large."}, "notes": ["The gradients are for atoms at rest. Vzz is the tensor's principal value of largest size. A coupling is the size of eQVzz/h, for the isotope's tabulated quadrupole moment Q (Stone, IAEA, INDC(NDS)-0833, 2021). A site's number counts its element's sites in the structure's order.", "The gradients are those of the magnetic state, whose order, uneven filling of the orbitals or slight distortion can give a site a gradient or an asymmetry that the structure's symmetry forbids. Where it makes a site's atoms differ, the largest is given. An NQR line leaves out the hyperfine field of that order, which would split it.", "The remaining notes are on the crystal's structure and ground state.", "r²SCAN puts the magnetic metals Cr, Fe and Co too low in energy beside many of their compounds, so one that has been made can seem unstable, most of all where that element is among its competing phases.", "r²SCAN can give a metal moments that are too large, or that the real one lacks, and can choose the wrong order."], "caution": "Some of these results are doubtful; see the notes after them.", "structure": {"cell": {"a": 3.889, "c": 15.564}, "sites": [["Mn", "1a", 0, 0, 0], ["Mn", "2g", 0, 0, 0.2515], ["Fe", "1b", 0, 0, 0.5], ["Pd", "1c", 0.5, 0.5, 0], ["Pd", "1d", 0.5, 0.5, 0.5], ["Pd", "2h", 0.5, 0.5, 0.2519], ["Pd", "4i", 0, 0.5, 0.1259], ["Pd", "4i", 0, 0.5, 0.3784]], "relaxed_in": "r²SCAN", "starting_structure": "a calculated one from the Alexandria database"}, "values": {"sites": {"Mn1": {"Vzz_1e21_V_per_m2": 0.0}, "Mn2": {"Vzz_1e21_V_per_m2": 0.13, "asymmetry": 0.0, "Vzz_axis": "along c", "isotope": "55Mn", "quadrupole_coupling_size_MHz": 1.07, "highest_NQR_line_MHz": 0.32}, "Fe": {"Vzz_1e21_V_per_m2": -0.39, "asymmetry": 0.0}, "Pd1": {"Vzz_1e21_V_per_m2": -2.5, "asymmetry": 0.0, "isotope": "105Pd", "quadrupole_coupling_size_MHz": 39.9, "highest_NQR_line_MHz": 12.0}, "Pd2": {"Vzz_1e21_V_per_m2": -2.54, "asymmetry": 0.0, "isotope": "105Pd", "quadrupole_coupling_size_MHz": 40.6, "highest_NQR_line_MHz": 12.2}, "Pd3": {"Vzz_1e21_V_per_m2": -2.09, "asymmetry": 0.0, "isotope": "105Pd", "quadrupole_coupling_size_MHz": 33.3, "highest_NQR_line_MHz": 10.0}, "Pd4": {"Vzz_1e21_V_per_m2": -2.07, "asymmetry": 0.33, "isotope": "105Pd", "quadrupole_coupling_size_MHz": 33.0, "highest_NQR_line_MHz": 9.71}, "Pd5": {"Vzz_1e21_V_per_m2": -2.35, "asymmetry": 0.06, "isotope": "105Pd", "quadrupole_coupling_size_MHz": 37.5, "highest_NQR_line_MHz": 11.2}}}, "ground_state": {"method": "r²SCAN", "program": "our DFT code", "energy_above_hull_meV_per_atom": 3, "magnetic_order": "ferromagnetic"}, "notes_on_the_results": {"notes": ["At Mn2, a coarser mesh of k-points changes the gradient by 26%.", "By Löwdin's projections, Mn2's d orbitals hold 5.43 electrons, and dxy + dx²−y² − (dxz + dyz)/2 − dz² is 0.00, with z along the axis of Vzz. These counts move charge from anions to cations, so they compare only between sites with like neighbours, and to about 0.03 electron. A positive imbalance makes Vzz more positive, but uneven p orbitals, which aren't counted, often outweigh it.", "At Mn1, Vzz is under 0.005 in size, and is counted as zero.", "The gradient at Pd1, Pd2, Pd3, Pd4 and Pd5 is what is left of large parts that cancel. In our repeats of gradients over 0.3 × 10²¹ V/m² that passed our other checks, our DFT code's and VASP's sizes differed by over a quarter at 3 of 36 sites of Pd and 12 of 55 of Pt.", "At Fe, Pd1, Pd2, Pd3, Pd4 and Pd5, a coarser mesh of k-points may change the gradient by up to a quarter, or by 0.04 × 10²¹ V/m² where it is small."]}, "run_times": {"this_property": ["Our DFT code, r²SCAN single point with electric field gradients, 2 runs (16 atoms, spin-polarised): 34 s (392 k-points) and 71 s (768 k-points) on 16 vCPUs (AMD EPYC).", "Our DFT code, r²SCAN single point (16 atoms, 864 k-points, spin-polarised): 2.8 min on 16 vCPUs (Intel Xeon).", "Together these used 73 vCPU-minutes."]}}